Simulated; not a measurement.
{"formula": "Cs3AgHg2Cl8", "space_group": "P-3m1", "property": "refractive index and optical absorption", "method": {"name": "r²SCAN+rVV10 by independent particles, moved to HSE06's gap, without excitons, local fields, phonons or spin–orbit coupling", "program": "dft", "known_error": "In our tests on 54 crystals with direct gaps over 1.2 eV, it missed the refractive index measured below the gap by 3% on average, while Abbe numbers were about a quarter too high, and absorption near the edge was often only half the measured."}, "notes": ["If p, d or f levels of Hg form a band edge, spin–orbit coupling mixes them, which can brighten a weak or forbidden transition, though not one that parity forbids, and can shrink the spread between polarisations.", "The onsets share the error of HSE06's gap. In our tests on 80 compounds of Cu or Ag, HSE06 missed the measured gap by 0.35 eV on average, and was usually too narrow.", "The remaining notes are on the crystal's structure and ground state.", "r²SCAN+rVV10 puts Cu's and Ag's filled d levels too high, so such a compound's gap is typically 1 to 2 eV too narrow, and can close."], "caution": "Some of these results are doubtful; see the notes after them.", "values": {"refractive_index_at_long_wavelengths": 1.84, "electronic_permittivity": 3.37, "refractive_index_at_589_nm": 1.91, "refractive_index_at_589_nm_by_polarisation": {"across c": 1.89, "along c": 1.95}, "birefringence_at_long_wavelengths": 0.066, "birefringence_at_589_nm": 0.056, "abbe_number": null, "onset_of_direct_absorption_at_1_per_μm_eV": 3.08, "onset_above_band_gap_eV": 0.34, "onset_of_direct_absorption_at_10_per_μm_eV": 3.67, "direct_absorption_at_589_nm_per_μm": 0, "efficiency_of_an_ideal_solar_cell_0.5_μm_thick_by_direct_absorption_percent": 4.0}, "structure": {"cell": {"a": 7.286, "c": 9.787}, "sites": [["Cs", "1a", 0, 0, 0], ["Cs", "2d", "1/3", "2/3", 0.3936], ["Ag", "1b", 0, 0, 0.5], ["Hg", "2d", "1/3", "2/3", 0.8128], ["Cl", "2d", "1/3", "2/3", 0.0575], ["Cl", "6i", 0.1602, 0.8398, 0.6798]], "relaxed_in": "r²SCAN+rVV10", "starting_structure": "a calculated one from the Alexandria database"}, "ground_state": {"method": "r²SCAN+rVV10", "program": "dft", "energy_above_hull_meV_per_atom": 32, "magnetic_order": "none"}, "notes_on_the_results": {"notes": ["Every transition is moved up by 0.90 eV, which makes the least direct gap 2.74 eV, as in HSE06. That is also its band gap.", "The transition across r²SCAN+rVV10's least direct gap, at Γ, is forbidden or nearly so: its Kane energy 2|p|²/m is under 0.01 eV. The first transition at that point whose mean Kane energy is 1 eV or more lies 0.95 eV higher.", "Direct absorption that is under 1 per μm, but can still matter in a thick piece, begins at the least direct gap of 2.74 eV.", "Some polarisation reaches 1 per μm at 3.03 eV, and at 3.31 eV all of them do, a spread of 0.28 eV. By axis, it is first reached at 3.03 eV across c and 3.31 eV along c.", "Up to 10 eV, the mean ε₂, smoothed by 0.1 eV, has peaks of 3.0 at 4.0 eV, 1.8 at 6.6 eV and 1.5 at 7.5 eV.", "The mean index rises by 0.0690 from 656 to 486 nm, for an Abbe number of 13.2, which doesn't count, since the crystal absorbs at or near those wavelengths.", "Sunlight (AM1.5G) offers 3.6 mA/cm² above the band gap of 2.74 eV, of which a film 500 nm thick on a mirror, with no reflection at its front, absorbs 1.8. With only the radiative loss of a perfect absorber with that gap, a film's efficiency would be 4.0%.", "Spin–orbit coupling, which is left out, narrows the least direct gap by 0.06 eV, and may move the onsets by as much."]}, "run_times": {"this_property": ["HSE06 single point with band energies (14 atoms, 36 k-points, bands at 3 k-points): 50 s on 16 vCPUs (Intel Xeon).", "r²SCAN+rVV10 single point with independent-particle optics (14 atoms, 36 k-points, 149 bands, k·p interpolation between the k-points): 90 s on 4 vCPUs (Intel Xeon).", "r²SCAN+rVV10 single point with independent-particle optics (14 atoms, 36 k-points, 1 k-point for the optics, 28 empty bands): 48 s on 4 vCPUs (Intel Xeon).", "Together these used 23 vCPU-minutes."]}}